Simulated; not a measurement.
{"formula": "CH6BeCl3P", "space_group": "Pc", "property": "band gap", "method": {"name": "HSE06, without phonons or spin–orbit coupling, but for the values that name the coupling", "program": "dft"}, "notes": ["HSE06's band edges were sought on its k-mesh, at points where the ground state's bands lie at or near their edges, and where its own levels pointed to a narrower gap. So a place that symmetry doesn't fix is usually taken from those bands, and is only rough.", "Coordinates of k are in the reciprocal axes of the conventional cell."], "values": {"band_gap_eV": 6.71, "gap_type": "indirect", "valence_top_at": "near k = (0.24, 0.5, −0.66)", "conduction_bottom_at": "Γ", "least_direct_gap_eV": 6.78, "least_direct_gap_at": "Γ", "band_gap_with_spin_orbit_eV": 6.71}, "structure": {"cell": {"a": 7.474, "b": 5.645, "c": 16.651, "beta": 110.14}, "sites": [["Be", "2a", 0, 0.1747, 0], ["Be", "2a", 0.2564, 0.3239, 0.6281], ["C", "2a", 0.4789, 0.0546, 0.338], ["C", "2a", 0.784, 0.3142, 0.2011], ["P", "2a", 0.4892, 0.1049, 0.4452], ["P", "2a", 0.8608, 0.4424, 0.7725], ["H", "2a", 0.0203, 0.4976, 0.3428], ["H", "2a", 0.3315, 0.0266, 0.2971], ["H", "2a", 0.3788, 0.3027, 0.4479], ["H", "2a", 0.4181, 0.0877, 0.977], ["H", "2a", 0.534, 0.2098, 0.3156], ["H", "2a", 0.5632, 0.1013, 0.8372], ["H", "2a", 0.6577, 0.3658, 0.1478], ["H", "2a", 0.6752, 0.1522, 0.4989], ["H", "2a", 0.7182, 0.3823, 0.8052], ["H", "2a", 0.7497, 0.167, 0.2355], ["H", "2a", 0.898, 0.2639, 0.1778], ["H", "2a", 0.9037, 0.2447, 0.7327], ["Cl", "2a", 0.0053, 0.0017, 0.3965], ["Cl", "2a", 0.0324, 0.076, 0.5965], ["Cl", "2a", 0.2243, 0.4147, 0.033], ["Cl", "2a", 0.2577, 0.4725, 0.7353], ["Cl", "2a", 0.4964, 0.1615, 0.6358], ["Cl", "2a", 0.7618, 0.3563, 0.9826]], "relaxed_in": "r²SCAN+rVV10", "starting_structure": "a calculated one from the Alexandria database"}, "ground_state": {"method": "r²SCAN+rVV10", "program": "dft", "energy_above_hull_meV_per_atom": 0, "band_gap_eV": 5.81, "magnetic_order": "none"}, "notes_on_the_results": {"notes": ["Spin–orbit coupling doesn't change the gap in r²SCAN on this structure, and so is taken not to change HSE06's.", "The remaining notes are on the crystal's structure and ground state.", "The crystal's relaxation began in space group P1 with 48 atoms in the primitive cell, and ended within 0.03 Å of the higher symmetry of space group Pc."], "on_the_method": {"known_error": "In our tests on 19 halides to which it gave over 6 eV, HSE06 was 2 eV narrower than the measured gap on average."}}, "run_times": {"this_property": ["HSE06 single point with band energies (48 atoms, 8 k-points, bands at 5 k-points): 38 s on 32 vCPUs (Intel Xeon).", "r²SCAN single point, 2 runs (48 atoms): 19 s (18 k-points) and 38 s (60 k-points) on 16 vCPUs (Intel Xeon).", "r²SCAN single point with band energies, 3 runs (48 atoms, 18 k-points): from 23 s (bands at 15 k-points) to 53 s (bands at 61 k-points) on 16 vCPUs (Intel Xeon), summing to 1.8 min.", "r²SCAN+SOC single point with band energies (48 atoms, 18 k-points, with a search for the band edges over many further k-points): 4.5 min on 16 vCPUs (Intel Xeon).", "Together these used 2.3 vCPU-hours.", "Of these, the runs added for a study of the band edges with spin–orbit coupling (methods run: r²SCAN, r²SCAN+SOC) used 1.9 vCPU-hours.", "A calculation may also rest on runs that weren't added for it."]}}